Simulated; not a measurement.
{"formula": "Tl2(IO3)3", "space_group": "P-1", "property": "point defect", "of": {"defect": "interstitial H"}, "method": {"name": "r²SCAN supercell at one k-point, searched from several starting structures in PBEsol, corrected for its size, and set against HSE06's band edges", "program": "VASP 6.6.1, with our DFT code for the band edges and the permittivity, and pydefect 0.10.1 for the correction"}, "notes": ["Charges from +1 to −1 were calculated, in a supercell of 84 atoms whose images lie 11.5 Å apart. There, at one mean-value k-point, away from Γ, VASP relaxed 13 defect structures with PBEsol, and then, with r²SCAN, the best at each charge that the defect held. A relaxation stops, often at its first step in the second functional, once it is predicted to gain under 4 meV more in the first or 8 meV in the second, and that gain is counted. One that runs out of steps may have up to 50 meV left. The size correction (after Kumagai and Oba) uses a static permittivity of 11.2 to 18.8 by axis.", "Only its likeliest places were calculated, so a lower one may have been missed. Only the nearest neighbours are listed, so longer bonds may be left out. In such a compound of Tl, HSE06's gap may be too wide as well as too narrow, and the levels' depths err with it. The edges' error also passes into the formation energies of charged states, and of those with a shallow or localised carrier.", "The remaining notes are on the crystal's structure and ground state.", "The gap in r²SCAN is typically 20 to 30% too narrow, by our tests."], "caution": "Some of these results are doubtful; see the notes after them.", "values": {"host_band_gap_eV": 2.96, "stable_charges": null, "transition_levels": [{"charges": "+1/0", "above_valence_band_eV": null, "below_conduction_band_eV": null}, {"charges": "0/-1", "above_valence_band_eV": null, "below_conduction_band_eV": null}], "formation_energy_with_fermi_level_at_valence_band_top_eV": {"+1": -0.7, "0": null, "-1": 3.55}, "formation_energy_with_fermi_level_in_mid_gap_eV": null, "growth_for_these_energies": {"chemical_potentials_from_elements_at_0_K_eV": {"H": -1.52}, "in_equilibrium_with": ["solid Tl(IO₃)₃ from the Materials Project", "solid H₂O from the Materials Project", "solid Tl₆IO₁₂ from Alexandria"]}, "unpaired_electrons": {"+1": 0, "0": 1, "-1": 0}}, "structure": {"cell": {"a": 7.129, "b": 7.147, "c": 10.664, "alpha": 87.61, "beta": 72.51, "gamma": 72.22}, "sites": [["Tl", "1a", 0, 0, 0], ["Tl", "1e", 0.5, 0.5, 0], ["Tl", "2i", 0.1652, 0.0381, 0.5979], ["I", "2i", 0.034, 0.5246, 0.8108], ["I", "2i", 0.4129, 0.4474, 0.3686], ["I", "2i", 0.4463, 0.9645, 0.1926], ["O", "2i", 0.0426, 0.5487, 0.3213], ["O", "2i", 0.081, 0.2112, 0.1817], ["O", "2i", 0.1577, 0.5466, 0.0491], ["O", "2i", 0.2859, 0.1461, 0.8118], ["O", "2i", 0.3219, 0.8375, 0.326], ["O", "2i", 0.3384, 0.5608, 0.61], ["O", "2i", 0.4145, 0.1987, 0.4112], ["O", "2i", 0.4335, 0.827, 0.0536], ["O", "2i", 0.4665, 0.6195, 0.8097]], "relaxed_in": "r²SCAN", "starting_structure": "a calculated one from the Materials Project"}, "ground_state": {"method": "r²SCAN", "program": "our DFT code", "energy_above_hull_meV_per_atom": 0, "magnetic_order": "none"}, "notes_on_the_results": {"notes": ["Aligned by the mean electrostatic potential, HSE06's valence-band top lies 0.41 eV below r²SCAN's, and its conduction-band bottom 0.30 eV above r²SCAN's, whose gap is 2.26 eV with the supercell's settings. These values leave out spin–orbit coupling, which hardly changes the ground state's gap. Unless it is said below, a deep level stays put while those edges move, so its depth changes by that edge's shift.", "The charges' crossing (+1/−1) lies 2.13 eV above the valence-band top.", "At a charge of +1, it has 1 O at 1.02 Å. At a charge of −1, it has 1 O at 1.02 Å, and 3 O atoms have moved 0.7 to 0.8 Å off their sites. At a charge of 0 the defect has the localised electron. 40% of its orbital is on one Tl, with 28% in all on four O nearby. The Tl's 6 bonds to O, of 2.21 to 2.34 Å, lengthen by between 0.11 and 0.22 Å.", "By these energies the crystal can't form from I₂ and O₂ at 1000 K and 1 bar (−1.06 eV for I and −1.10 eV for O), so the growth that needs the least of those gases is taken, whether or not it is the best. From H₂ gas at 1000 K and 1 bar, whatever else that would form, H⁺ costs −1.52 eV with the Fermi level at the valence-band top.", "The following capture's numbers are only for information, and aren't settled, since the energy of one of its two charges isn't. At a charge of 0 the defect can capture a hole from the valence-band top, which frees 1.93 eV. The atoms then move, by 4.6 amu^½ Å in mass-weighted distance, and give 0.93 eV to phonons, so the emission peaks at 1.00 eV. Of that relaxation, 0.26 eV is the correction for the cell's size, mostly for the ions' polarisation beyond it. The motion and its forces are only those within the cell. By the forces that set off that motion, the phonons' mean energy is 54 meV, and so the Huang–Rhys factor is 17. That makes the band 0.53 eV wide at half its height in the cold, and 0.60 eV at 300 K. The two states' parabolas cross 0.27 eV up, which is the classical barrier to capture without light. Any error in HSE06's gap passes into these energies.", "At a charge of 0 the electron is loosely trapped. In our tests such ones came out up to 1.1 eV deeper than in HSE06, so that charge's energy and levels aren't settled. That charge may be the lowest in mid-gap, so the energy there isn't settled. H is bonded at −1 as it is at +1, so it isn't a hydride there, and the two electrons are on the host.", "These numbers aren't settled, and are only for information. The charges that came out stable are +1, 0 and −1. With the Fermi level at the valence-band top, the formation energy came out at 1.23 eV at a charge of 0. A localised carrier's energy is from an orbital of the distorted cell without it, and moves with its band edge from r²SCAN to HSE06. Counted from the valence-band top, the runs put the level (+1/0) at 1.93 eV and the level (0/−1) at 2.32 eV. In mid-gap the formation energy came out at 0.78 eV.", "Steam and hydrogen's other gaseous compounds are counted only as solids at 0 K, so in a crystal that hydrogen reduces easily the true formation energy is higher. With the Fermi level less than 0.70 eV above the valence-band top its energy is below zero, so it would form until it had pushed the Fermi level back."], "on_the_method": {"known_error": "This sort of defect wasn't checked systematically, but donors' levels deeper than 0.1 eV were 0.4 eV from measured ones on average, and anion vacancies' 0.6 eV; formation energies were 0.5 eV off for Schottky and Frenkel pairs, nearly all in halides, and a like calculation of neutral oxygen vacancies was 0.8 eV off."}}, "run_times": {"this_property": ["Our DFT code, r²SCAN single point, 2 runs (28 atoms): 10 s (24 k-points) and 15 s (90 k-points) on 16 vCPUs.", "Our DFT code, HSE06 single point with band energies (28 atoms, 24 k-points, bands at 5 k-points): 4.7 min on 32 vCPUs (Intel Xeon).", "Our DFT code, r²SCAN single point with band energies (28 atoms, 48 k-points, bands at 4 k-points): 11 s on 16 vCPUs (AMD EPYC).", "Our DFT code, r²SCAN DFPT Γ-point phonons, permittivity and Born charges with their ground state (28 atoms, 32 k-points, further k-points of its own for the field's response): 96 s on 16 vCPUs (AMD EPYC).", "pydefect, finite-size charge corrections, 25 runs: 2 to 3 s each on 4 vCPUs, summing to 57 s.", "Its runs, timed or not, include those on the perfect crystal, and any on an element, but not those behind its hull of competing phases."]}}